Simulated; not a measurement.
{"material": "amorphous In₃₈Sn₃₁Zn₃₁ oxide", "family": "amorphous oxide semiconductors", "design": {"base": "Zn", "second": "In", "second_percent": 38, "third": "Sn", "third_percent": 31, "fourth": null, "fourth_percent": 0}, "nominal_atomic_percent": {"In": 15.2, "O": 60.0, "Sn": 12.4, "Zn": 12.4}, "method": "One cell of this glass, which learned potentials quenched from the melt and DFT then relaxed. One cell's values scatter about the glass's. Springs kept the hot anions from pairing. So fast a quench leaves more disorder than a real glass has, and the composition may really crystallise or unmix. VASP then calculated the cells in r²SCAN+rVV10 at one k-point, without spin. A cell counts as relaxed if no force is over 0.15 eV/Å. A learned potential proposes how the ions follow a strain or a field, and directions in which it slides are pinned. That can leave one cell's modulus a fifth too high. The moduli are Voigt's averages, an upper bound. Neighbours are counted within 1.32 times the cation's usual distance to its three nearest anions, and their means are over the cations. The mean bond length averages each kind of bond's median. The formation energy is from the elements' crystals and molecules, whose runs had their own cutoff and k-meshes, with no correction. The electrons' responses are plain r²SCAN's. The spectrum is of independent electrons on a finer mesh, with the empty bands raised by HSE06's shift. Tauc's line is fitted where α is 30,000 to 200,000 per cm, and no gap is given where it ends well below the cells' lowest transitions. The index is at 633 nm, from ε∞ in a finite field, with that spectrum's dispersion.", "check_against_measurements": {"summary": "Against measurements on dense films and bulk glasses of oxides and oxynitrides, this method's mean error, and its root-mean-square error in a change, were: density 1% low and 5% (45 cases); Young's modulus 18% low and 21% (29 cases); index 1% high and 3% (34 cases); dielectric constant κ 3% low and 37% (76 cases); Tauc gap 13% low and 23% (31 cases, and 1 with no value). Over amorphous materials of all sorts, they were 1% high and 2% for 50 bond lengths, and 1% high and 13% for 53 coordination numbers. No formation energy or thermal conductivity was compared.", "properties": {"density": {"bar": "met", "least_change_taken_as_resolved": "12%"}, "Young's modulus": {"bar": "missed, with an error in a change of 21% (23% among films), against a bar of 11% and 64% for predicting no change", "least_change_taken_as_resolved": "26%"}, "refractive index": {"bar": "missed, with an error in a change of 4.1% among films, against a bar of 3.5% and 19% for predicting no change", "least_change_taken_as_resolved": "7%"}, "dielectric constant κ": {"bar": "missed, with an error in a change of 37% (45% among films), against a bar of 15% and 90% for predicting no change", "least_change_taken_as_resolved": "57%"}, "mean bond length": {"bar": "missed, with an error in a change of 2.7% among films, against a bar of 2% and 22% for predicting no change", "least_change_taken_as_resolved": "4%"}, "mean coordination number": {"bar": "missed, with an error in a change of 13% (15% among films), against a bar of 10% and 69% for predicting no change", "least_change_taken_as_resolved": "17%"}}}, "atoms_in_the_cell": {"In": 16, "O": 63, "Sn": 13, "Zn": 13}, "density_g_per_cm3": 6.523, "youngs_modulus_gpa": 103.058, "mean_coordination": 5.405, "mean_bond_length_angstrom": 2.091, "formation_energy_ev_per_atom": -1.718, "bulk_modulus_gpa": 103.14, "shear_modulus_gpa": 38.643, "failures": [], "structure_from_the_learned_potential": {"cubic_cell_side_angstrom": 11.019, "positions_angstrom": {"In": [[8.851, 9.484, 3.837], [5.563, 9.001, 3.325], [2.954, 7.232, 10.533], [9.761, 0.672, 8.242], [10.252, 5.259, 7.801], [6.796, 1.599, 10.17], [5.689, 9.643, 0.244], [7.465, 6.529, 2.281], [6.372, 10.112, 8.143], [4.971, 7.13, 7.471], [10.378, 5.774, 4.108], [7.04, 1.173, 5.452], [8.676, 9.724, 0.193], [1.231, 0.331, 3.691], [7.097, 3.841, 3.876], [0.236, 9.015, 9.507]], "O": [[7.726, 3.237, 5.982], [5.278, 0.2, 9.776], [3.305, 6.49, 6.154], [10.598, 9.818, 7.678], [0.266, 6.908, 6.874], [5.49, 0.38, 6.616], [2.012, 8.998, 5.981], [8.305, 4.166, 1.974], [4.766, 3.029, 5.542], [0.197, 2.153, 7.768], [4.435, 5.923, 0.385], [4.412, 8.941, 5.053], [10.2, 10.852, 10.15], [0.933, 2.843, 10.8], [0.08, 4.086, 2.583], [8.433, 6.138, 7.415], [3.678, 5.998, 8.832], [6.846, 8.477, 1.576], [2.917, 4.853, 3.958], [3.758, 9.072, 10.887], [8.288, 5.568, 4.304], [2.899, 0.565, 5.125], [7.735, 0.681, 8.587], [10.174, 4.992, 10.877], [8.603, 3.975, 8.827], [5.677, 3.274, 8.341], [5.867, 5.213, 2.867], [0.916, 7.229, 3.944], [6.075, 2.012, 3.606], [7.26, 0.188, 0.728], [0.988, 5.036, 8.848], [9.765, 9.477, 1.992], [0.98, 9.267, 0.478], [4.385, 9.138, 7.974], [0.692, 2.127, 4.822], [2.685, 3.291, 7.18], [2.718, 1.77, 2.76], [8.859, 2.326, 3.836], [3.452, 3.154, 9.976], [8.907, 2.321, 0.179], [6.266, 5.851, 8.908], [9.414, 7.911, 5.194], [7.095, 9.016, 9.811], [3.913, 7.384, 2.918], [6.78, 8.288, 7.038], [6.071, 5.686, 6.169], [7.757, 6.161, 0.165], [10.497, 4.454, 5.807], [9.511, 8.028, 10.071], [2.691, 4.129, 1.44], [7.152, 10.606, 4.01], [4.827, 10.512, 2.091], [10.745, 10.109, 4.611], [9.068, 0.903, 6.202], [2.461, 0.495, 0.071], [7.142, 7.864, 4.0], [10.987, 1.117, 2.083], [1.973, 9.445, 2.962], [1.406, 6.614, 0.936], [2.925, 0.558, 7.835], [6.301, 3.506, 10.906], [1.868, 7.996, 8.967], [9.878, 6.875, 2.305]], "Sn": [[3.659, 10.249, 6.435], [0.467, 8.265, 2.128], [9.665, 2.596, 2.039], [9.883, 2.585, 5.569], [1.684, 3.168, 8.919], [2.808, 7.733, 4.573], [7.644, 6.998, 5.732], [4.868, 4.598, 9.836], [8.247, 4.22, 10.884], [0.883, 4.658, 0.734], [7.085, 4.461, 7.519], [3.979, 5.451, 2.325], [0.019, 8.74, 6.09]], "Zn": [[2.844, 2.249, 0.748], [6.488, 0.64, 2.395], [1.794, 1.676, 6.444], [2.957, 10.106, 1.383], [0.532, 0.427, 0.379], [3.395, 10.685, 9.536], [4.443, 2.158, 7.302], [1.982, 6.49, 7.719], [9.698, 6.747, 0.391], [3.743, 4.603, 5.745], [4.121, 1.896, 4.112], [1.766, 3.352, 3.482], [7.648, 7.208, 9.37]]}}, "structure_relaxed_by_dft": {"cubic_cell_side_angstrom": 11.007, "positions_angstrom": {"In": [[8.838, 9.477, 3.827], [5.559, 8.997, 3.327], [2.951, 7.225, 10.522], [9.741, 0.674, 8.235], [10.243, 5.261, 7.812], [6.771, 1.609, 10.145], [5.683, 9.645, 0.25], [7.466, 6.525, 2.28], [6.357, 10.099, 8.137], [4.959, 7.121, 7.464], [10.374, 5.738, 4.09], [7.032, 1.17, 5.446], [8.657, 9.699, 0.193], [1.235, 0.332, 3.681], [7.08, 3.847, 3.893], [0.239, 9.013, 9.492]], "O": [[7.721, 3.226, 5.989], [5.263, 0.205, 9.76], [3.303, 6.486, 6.146], [10.612, 9.831, 7.664], [0.251, 6.908, 6.885], [5.48, 0.373, 6.607], [2.009, 8.989, 5.977], [8.299, 4.178, 1.985], [4.771, 3.02, 5.529], [0.186, 2.158, 7.744], [4.426, 5.912, 0.388], [4.41, 8.926, 5.055], [10.178, 10.838, 10.137], [0.929, 2.828, 10.779], [0.082, 4.087, 2.568], [8.422, 6.137, 7.423], [3.673, 5.983, 8.82], [6.872, 8.489, 1.572], [2.915, 4.855, 3.958], [3.765, 9.056, 10.881], [8.288, 5.559, 4.318], [2.907, 0.562, 5.103], [7.718, 0.682, 8.571], [10.163, 4.989, 10.857], [8.589, 3.958, 8.824], [5.67, 3.253, 8.341], [5.862, 5.203, 2.857], [0.907, 7.217, 3.956], [6.079, 2.017, 3.592], [7.253, 0.2, 0.714], [1.002, 5.033, 8.851], [9.754, 9.459, 1.986], [0.981, 9.244, 0.477], [4.37, 9.13, 7.971], [0.695, 2.134, 4.803], [2.694, 3.296, 7.167], [2.714, 1.759, 2.741], [8.855, 2.339, 3.847], [3.443, 3.149, 9.968], [8.895, 2.321, 0.185], [6.255, 5.833, 8.901], [9.384, 7.934, 5.212], [7.08, 9.001, 9.798], [3.911, 7.376, 2.912], [6.769, 8.281, 7.034], [6.063, 5.671, 6.16], [7.745, 6.163, 0.163], [10.48, 4.453, 5.814], [9.506, 8.01, 10.034], [2.69, 4.124, 1.441], [7.138, 10.594, 4.005], [4.817, 10.506, 2.095], [10.745, 10.097, 4.59], [9.056, 0.882, 6.193], [2.443, 0.483, 0.056], [7.119, 7.843, 4.0], [10.965, 1.115, 2.088], [1.979, 9.426, 2.968], [1.416, 6.601, 0.955], [2.91, 0.567, 7.818], [6.287, 3.508, 10.91], [1.874, 7.998, 8.958], [9.864, 6.863, 2.308]], "Sn": [[3.647, 10.236, 6.426], [0.466, 8.255, 2.134], [9.65, 2.6, 2.043], [9.883, 2.574, 5.586], [1.682, 3.158, 8.899], [2.803, 7.723, 4.567], [7.637, 6.991, 5.731], [4.859, 4.591, 9.831], [8.235, 4.22, 10.882], [0.89, 4.652, 0.715], [7.076, 4.449, 7.517], [3.975, 5.446, 2.325], [0.018, 8.735, 6.082]], "Zn": [[2.841, 2.236, 0.741], [6.493, 0.648, 2.382], [1.806, 1.687, 6.413], [2.947, 10.091, 1.376], [0.519, 0.432, 0.377], [3.382, 10.663, 9.521], [4.45, 2.136, 7.291], [1.981, 6.492, 7.707], [9.687, 6.747, 0.387], [3.728, 4.587, 5.752], [4.126, 1.889, 4.085], [1.771, 3.353, 3.463], [7.656, 7.198, 9.34]]}}, "run_times": ["melt and quench on the learned potential PET-MAD-S 1.6 (with VASP's single points, to correct its pressure), 6 runs (105 atoms): 2,758 to 11,931 s each on 16 vCPUs (AMD EPYC, Intel Xeon).", "r²SCAN+rVV10 relaxation in VASP, 6 runs (105 atoms): 1,134 to 3,990 s each on 16 vCPUs (AMD EPYC, Intel Xeon).", "r²SCAN response to a field in VASP, 4 runs (105 atoms): 1,686 to 4,593 s each on 16 vCPUs (AMD EPYC, Intel Xeon).", "r²SCAN+rVV10 force constants in VASP, 4 runs (105 atoms): 1,609 to 2,655 s each on 16 vCPUs (AMD EPYC).", "r²SCAN+rVV10 elastic constants in VASP, 6 runs (105 atoms): 1,996 to 4,690 s each on 16 vCPUs (AMD EPYC, Intel Xeon).", "HSE06 levels in VASP, 4 runs (105 atoms): 445 to 745 s each on 16 vCPUs (AMD EPYC, Intel Xeon).", "r²SCAN optical spectrum in VASP, 4 runs (105 atoms): 2,066 to 3,186 s each on 16 vCPUs (AMD EPYC)."]}